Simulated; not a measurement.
{"formula": "YAlS3", "space_group": "Pnma", "property": "Seebeck coefficient against doping and temperature", "of": {"carriers": "electrons"}, "method": {"name": "Boltzmann equation at a constant relaxation time, on r²SCAN's bands with spin–orbit coupling", "program": "The DFT code and BoltzTraP2 26.3.1", "known_error": "In our only tests with gaps over 1 eV in r²SCAN, on three oxides and TiCoSb, whose gaps reach 2.2 eV, it fell short of all 14 measured coefficients, typically by a third. Our checks add no k-points between the lines that a note describes, so a value can occasionally be off by several times what they show, above all where many bands cross near an edge, as in a supercell."}, "notes": ["Each mass is that of one parabolic band with as many electrons and the same conductivity or Seebeck coefficient.", "The values without an axis are for grains of all orientations side by side.", "While one sign of carrier conducts, the coefficient depends on how the relaxation time changes with energy, and not on its length. The second set of values has scattering in proportion to the density of states, which in doped crystals missed measurements by more, nearly always falling short, and sometimes had the wrong sign.", "Doping only moves the Fermi level in the static crystal's bands, which is crude at 10²¹ per cm³. Phonon drag and polarons are left out, and whether the crystal can be so doped or so heated isn't calculated.", "The remaining notes are on the crystal's structure and ground state.", "The gap in r²SCAN is typically 20 to 30% too narrow, by our tests."], "caution": "The crystal's structure or ground state is in some doubt; see the notes after the results.", "structure": {"cell": {"a": 6.794, "b": 9.048, "c": 6.255}, "sites": [["Y", "4c", 0.1012, 0.25, 0.4641], ["Al", "4a", 0, 0, 0], ["S", "4c", 0.4713, 0.25, 0.6239], ["S", "8d", 0.1841, 0.5578, 0.6836]], "relaxed_in": "r²SCAN", "starting_structure": "a calculated one from the Alexandria database"}, "values": {"net_doping_per_cm3": [1e+18, 1e+19, 1e+20, 1e+21], "seebeck_coefficient_microvolt_per_K": {"300 K": [-602, -404, -216, -84], "600 K": [-704, -506, -311, -135], "900 K": [-752, -554, -357, -167]}, "seebeck_coefficient_with_scattering_by_density_of_states_microvolt_per_K": {"300 K": [-534, -338, -157, -32], "600 K": [-637, -439, -246, -88], "900 K": [-696, -498, -302, -126]}, "seebeck_coefficient_by_axis_microvolt_per_K": {"a": {"300 K": [-610, -413, -230, -110], "600 K": [-733, -535, -340, -160], "900 K": [-777, -578, -381, -186]}, "b": {"300 K": [-599, -402, -213, -77], "600 K": [-698, -500, -304, -130], "900 K": [-748, -550, -353, -165]}, "c": {"300 K": [-598, -401, -211, -65], "600 K": [-685, -487, -291, -111], "900 K": [-729, -531, -333, -143]}}, "conductivity_over_relaxation_time_1e18_per_ohm_m_s": {"300 K": [0.034, 0.34, 3.3, 27], "600 K": [0.028, 0.28, 2.8, 24], "900 K": [0.024, 0.24, 2.4, 22]}, "conductivity_over_relaxation_time_by_axis_1e18_per_ohm_m_s": {"a": {"300 K": [0.025, 0.25, 2.4, 25], "600 K": [0.025, 0.25, 2.5, 25], "900 K": [0.024, 0.24, 2.4, 24]}, "b": {"300 K": [0.044, 0.44, 4.2, 32], "600 K": [0.035, 0.35, 3.4, 29], "900 K": [0.029, 0.29, 2.8, 25]}, "c": {"300 K": [0.034, 0.34, 3.3, 23], "600 K": [0.026, 0.26, 2.5, 19], "900 K": [0.02, 0.2, 1.9, 16]}}, "fermi_level_above_the_conduction_band_bottom_eV": {"300 K": [-0.11, -0.05, 0.01, 0.13], "600 K": [-0.29, -0.17, -0.05, 0.11], "900 K": [-0.5, -0.32, -0.14, 0.07]}, "conductivity_mass_in_electron_masses": {"300 K": [0.82, 0.82, 0.86, 1.0], "600 K": [0.99, 0.99, 1.0, 1.2], "900 K": [1.2, 1.2, 1.2, 1.3]}, "seebeck_mass_in_electron_masses": {"300 K": [2.3, 2.3, 2.4, 2.9], "600 K": [2.6, 2.6, 2.6, 2.6], "900 K": [2.5, 2.5, 2.5, 2.4]}, "highest_power_factor_over_relaxation_time_1e10_W_per_m_K2_s": {"300 K": 19, "600 K": 46, "900 K": 61}, "doping_at_that_power_factor_per_cm3": {"300 K": 8e+20, "600 K": 7e+20, "900 K": 9e+20}, "seebeck_coefficient_at_that_power_factor_microvolt_per_K": {"300 K": -91, "600 K": -157, "900 K": -176}, "with_a_coefficient_of_at_least_100_microvolt_per_K": {"highest_power_factor_over_relaxation_time_1e10_W_per_m_K2_s": {"300 K": 19}, "doping_at_that_power_factor_per_cm3": {"300 K": 7e+20}, "seebeck_coefficient_at_that_power_factor_microvolt_per_K": {"300 K": -101}}, "gap_of_these_bands_eV": 2.67}, "ground_state": {"method": "r²SCAN", "program": "dft", "energy_above_hull_meV_per_atom": 46, "magnetic_order": "none"}, "notes_on_the_results": {"notes": ["The bands have a gap of 2.67 eV, against a gap of 2.69 eV without spin–orbit coupling.", "Within 0.3 eV of their bottom, the conduction bands have minima at a point near k = (0.23, 0, 0.32) (4 valleys), at the zone-boundary point k = (0, 0.5, 0) (one valley, shared by 2 bands, 0.12 eV higher) and at the zone-boundary point k = (0.5, 0, 0) (one valley, 0.13 eV higher). Here k is in the reciprocal axes of the conventional cell. Valleys with a barrier of under 15 meV between them count as one. Where two bands cross, the interpolation can make the crossing look like a valley.", "The sums count the calculated bands' states within 1.2 eV of the band edges, with BoltzTraP2's limit on the Fermi function's argument (fd._FD_XMAX) set to 60. For the second set, our script finds the mean squared velocity at each energy in bins of 0.005 meV, on up to eight randomly shifted k-meshes.", "BoltzTraP2 interpolated the bands from 782 k-points that symmetry leaves distinct, and misses further points near the edges by about 1 meV. The crystal's lattice planes lie up to 9.0 Å apart, so each k-point near a band edge was put on a line of 12 across the zone, at right angles to those planes. As a check, the sums were repeated with lines of half as many, and with a Fourier series that is smoother from one line to the next, each time with other random shifts. That changes the given tables of Seebeck coefficients and conductivities by 2% or less, with a coefficient's size taken as at least 86 μV/K and at most 500.", "The highest power factor is sought among the dopings of 10¹⁷ to 10²¹ per cm³ that give the coefficient the carriers' own sign, and leave the Fermi level within 0.5 eV of the gap. At 300 K its coefficient is under 100 μV/K in size, so the carriers' own conduction of heat would leave a poor thermoelectric.", "The remaining notes are on the crystal's structure and ground state.", "Another structure of this formula, one from Alexandria in space group Ama2, lies 8 meV per atom below the crystal."]}, "run_times": {"this_property": ["r²SCAN+SOC single point with band energies, 3 runs (20 atoms, 24 k-points): from 15 s (bands at 26 k-points) to 81 s (bands at 185 k-points) on 16 vCPUs, summing to 2.8 min.", "r²SCAN+SOC single point with band energies, 2 runs (20 atoms, 24 k-points, bands at 241 k-points): 84 s to 4.9 min each on 16 vCPUs (Intel Xeon).", "BoltzTraP2, band interpolation and Boltzmann transport, 3 runs (20 atoms, 17 bands): from 19 s (782 irreducible k-points) to 20 s (669 irreducible k-points) on 4 vCPUs, summing to 59 s.", "BoltzTraP2, band interpolation and search for valleys (20 atoms, 17 bands, 306 irreducible k-points): 2 s on 4 vCPUs (Intel Xeon).", "Together these used 2.5 vCPU-hours."]}}